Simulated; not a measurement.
{"formula": "BaCuAg", "space_group": "I-4m2", "property": "optical response and colour of a metal", "method": {"name": "r²SCAN", "program": "dft", "known_error": "In our tests on 21 metals, its reflectance near 633 nm missed the measured one by 4 percentage points in the median, but by 19 to 28 in copper, TiN and AuAl₂, and in an earlier test by 38 in VN."}, "notes": ["The spectrum is that of independent particles, without local fields or spin–orbit coupling. The free electrons' damping isn't calculated, but taken as 0.1 eV. The transitions between bands are smeared by 0.1 eV, and their lifetimes, which would smooth peaks and dips, are left out.", "A reflectance is a flat surface's at normal incidence, and the colour is that of its mirror reflection in daylight. They and ε are means over polarisations. The film is free-standing and has that mean ε, and the sunlight is AM1.5G. The sphere is far smaller than the wavelength, and a value for a range is a mean over photon energy.", "r²SCAN puts the filled d bands of Cu and Ag too high, so any transitions from them begin too low, in a true metal by some tenths of an eV.", "The lowest plasmon is taken as the first energy at which ε₁ rises through zero with an ε₂ under 2, or under 5 if that zero is sharp. The strongest peak of energy loss can lie far higher."], "values": {"unscreened_plasma_energy_of_free_electrons_eV": 3.47, "least_unscreened_plasma_energy_over_polarisations_eV": 3.05, "polarisation_of_plasmon_and_onset": "along c", "lowest_plasmon_eV": 7.36, "interband_onset_eV": null, "reflectance_percent": {"450 nm": 48, "550 nm": 60, "633 nm": 67, "650 nm": 67}, "permittivity_at_633_nm": {"ε1": -11, "ε2": 14}, "interband_ε2": {"0.5 eV": 42, "0.75 eV": 31, "1 eV": 26, "1.25 eV": 18, "1.5 eV": 23, "2 eV": 13, "3 eV": 5.9, "5 eV": 2.9}, "plasmonic_quality_−ε1/ε2_at_633_nm": 0.73, "colour_CIELAB": {"L*": 82, "a*": 2, "b*": 12, "C*": 13}, "sunlight_absorbed_by_an_opaque_piece_percent": 41, "daylight_through_a_10_nm_film_percent": 41, "width_of_hyperbolic_range_eV": 0.0, "absorption_of_a_small_sphere_in_water_um2_per_um3": {"400 to 700 nm": 32, "700 to 1350 nm": 5.7}, "mean_interband_ε2_from_800_to_2500_nm": 27}, "structure": {"cell": {"a": 4.52, "c": 16.046}, "sites": [["Ba", "2a", 0, 0, 0], ["Ba", "2c", 0, 0.5, 0.25], ["Cu", "4e", 0, 0, 0.4242], ["Ag", "4f", 0, 0.5, 0.6622]], "relaxed_in": "r²SCAN", "starting_structure": "a calculated one from the Alexandria database"}, "ground_state": {"method": "r²SCAN", "program": "dft", "energy_above_hull_meV_per_atom": 54, "magnetic_order": "none"}, "notes_on_the_results": {"notes": ["The free electrons' plasma energy is 3.47 eV (3.1 across c and 4.2 along c). The plasmon is given for light polarised along c, where the crystal conducts best. That polarisation's ε₁ first rises through zero at 5.50 eV, but with an ε₂ of 2.3 that is too damped to count as a plasmon. With such a loss a zero counts only if its width is under a fifth of its energy, and this one's width is 3.32 eV. The lowest zero that is sharp, or has little loss, is the plasmon at 7.36 eV. By axis, the lowest plasmons are: none under 8 eV (a zero at 0.72 eV is too damped) across c and 7.36 eV (a zero at 5.50 eV is too damped) along c.", "For light polarised along c, the ε₂ of the transitions between bands is already over 1 at 0.3 eV, the lowest energy that is looked at, so no onset is given. A clear window, in which it stays under 1 just above the plasmon, is looked for only where the plasmon lies under 5 eV.", "At 633 nm, depending on the polarisation, it reflects 65% across c and 71% along c, a contrast of 5 points by the unrounded values.", "Between 0.5 and 5 eV, a small sphere of it in water absorbs with its most prominent peak at 4.36 eV, where its cross-section for each volume is 101 μm² per μm³ and ε is −1.7 + 2.5i for the polarisation that absorbs most. The sphere's plasmon needs ε₁ near −3.5 and a small ε₂.", "From 7.37 eV to 8 eV, the highest that is looked at, ε₁ is negative for one polarisation and positive for another, and that is the widest of several such stretches. But to count as hyperbolic it has to be larger in size than ε₂ in both, and no such range is 0.05 eV wide. Within that stretch it comes nearest at 7.64 eV, where ε is −0.27 + 1.6i across c and 0.20 + 1.5i along c."]}, "run_times": {"this_property": ["r²SCAN single point with independent-particle optics (6 atoms, 400 k-points, 200-point k-mesh for the optics, 105 bands, k·p interpolation between the k-points): 89 s on 4 vCPUs (Intel Xeon)."]}}